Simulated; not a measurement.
{"formula": "Cs2CaTa6Cl18", "space_group": "R-3", "property": "Bader charges", "method": {"name": "r²SCAN, with Bader's analysis of the density", "program": "our DFT code", "known_error": "In our tests on over 100 crystals, our DFT code's and VASP's mean charges of an element differed by 0.01 e in the median, and by about 0.3 e at most, in perchlorates, where our DFT code's match a calculation with all the electrons."}, "notes": ["Sites are numbered by element in the order of the structure's list, and are given only where an element's atoms differ by 0.05 e or more.", "A Bader charge is not an oxidation state: in a salt it's usually smaller, and in an alloy it also counts how the atoms share the space.", "Our own script averages the atoms' charges, and gives any maximum of the density on a bond between two like atoms of a non-metal or metalloid to those atoms.", "The values leave out spin–orbit coupling.", "The remaining notes are on the crystal's structure and ground state.", "The gap of a halide in r²SCAN is typically 25 to 35% too narrow, by our tests.", "With spin–orbit coupling a gap in r²SCAN is usually too narrow, so it needn't be nearer the real one than the gap without."], "values": {"mean_charges_e": {"Cs": 0.89, "Ca": 1.63, "Ta": 1.44, "Cl": -0.67}, "charges_of_unlike_sites_e": {"Cl1": -0.74, "Cl2": -0.64, "Cl3": -0.62}, "mean_basin_volumes_Å3": {"Cs": 36.4, "Ca": 13.8, "Ta": 13.8, "Cl": 28.2}}, "structure": {"cell": {"a": 9.504, "c": 26.023}, "sites": [["Cs", "6c", 0, 0, 0.2754], ["Ca", "3a", 0, 0, 0], ["Ta", "18f", 0.041, 0.1922, 0.5451], ["Cl", "18f", 0.0144, 0.2453, 0.938], ["Cl", "18f", 0.0486, 0.2299, 0.392], ["Cl", "18f", 0.0544, 0.2578, 0.1662]], "relaxed_in": "r²SCAN", "starting_structure": "a calculated one from the Materials Cloud three-dimensional crystals database, as copied in the data set Massive Atomic Diversity"}, "ground_state": {"method": "r²SCAN", "program": "our DFT code", "energy_above_hull_meV_per_atom": 0, "magnetic_order": "none"}, "run_times": {"this_property": ["Our DFT code, r²SCAN single point with Bader charges (27 atoms, 4×4×4 k-mesh): 16 s on 16 vCPUs (AMD EPYC)."]}}